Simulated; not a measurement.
{"material": "amorphous Ti₄₉Nb₃₇Si₁₄ oxide", "family": "optical oxide films and glasses", "design": {"base": "Ti", "second": "Si", "second_percent": 14, "third": "Nb", "third_percent": 37, "fourth": null, "fourth_percent": 0}, "nominal_atomic_percent": {"Nb": 11.62, "O": 68.6, "Si": 4.4, "Ti": 15.38}, "method": "One cell of this glass, which learned potentials quenched from the melt and DFT then relaxed. One cell's values scatter about the glass's. Springs kept the hot anions from pairing. So fast a quench leaves more disorder than a real glass has, and the composition may really crystallise or unmix. VASP then calculated the cells in r²SCAN+rVV10 at one k-point, without spin. A cell counts as relaxed if no force is over 0.15 eV/Å. A learned potential proposes how the ions follow a strain or a field, and directions in which it slides are pinned. That can leave one cell's modulus a fifth too high. The moduli are Voigt's averages, an upper bound. Neighbours are counted within 1.32 times the cation's usual distance to its three nearest anions, and their means are over the cations. The mean bond length averages each kind of bond's median. The formation energy is from the elements' crystals and molecules, whose runs had their own cutoff and k-meshes, with no correction. The electrons' responses are plain r²SCAN's. The spectrum is of independent electrons on a finer mesh, with the empty bands raised by HSE06's shift. Tauc's line is fitted where α is 30,000 to 200,000 per cm, and no gap is given where it ends well below the cells' lowest transitions. The index is at 633 nm, from ε∞ in a finite field, with that spectrum's dispersion.", "check_against_measurements": {"summary": "Against measurements on dense films and bulk glasses of oxides and oxynitrides, this method's mean error, and its root-mean-square error in a change, were: density 1% low and 5% (45 cases); Young's modulus 18% low and 21% (29 cases); index 1% high and 3% (34 cases); dielectric constant κ 3% low and 37% (76 cases); Tauc gap 13% low and 23% (31 cases, and 1 with no value). Over amorphous materials of all sorts, they were 1% high and 2% for 50 bond lengths, and 1% high and 13% for 53 coordination numbers. No formation energy or thermal conductivity was compared.", "properties": {"density": {"bar": "met", "least_change_taken_as_resolved": "12%"}, "Young's modulus": {"bar": "missed, with an error in a change of 21% (23% among films), against a bar of 11% and 64% for predicting no change", "least_change_taken_as_resolved": "26%"}, "refractive index": {"bar": "missed, with an error in a change of 4.1% among films, against a bar of 3.5% and 19% for predicting no change", "least_change_taken_as_resolved": "7%"}, "dielectric constant κ": {"bar": "missed, with an error in a change of 37% (45% among films), against a bar of 15% and 90% for predicting no change", "least_change_taken_as_resolved": "57%"}, "Tauc gap": {"bar": "missed, with an error in a change of 23%, against a bar of 9% and 39% for predicting no change", "least_change_taken_as_resolved": "26%"}, "mean bond length": {"bar": "missed, with an error in a change of 2.7% among films, against a bar of 2% and 22% for predicting no change", "least_change_taken_as_resolved": "4%"}, "mean coordination number": {"bar": "missed, with an error in a change of 13% (15% among films), against a bar of 10% and 69% for predicting no change", "least_change_taken_as_resolved": "17%"}}}, "atoms_in_the_cell": {"Nb": 12, "O": 68, "Si": 4, "Ti": 15}, "density_g_per_cm3": 3.972, "youngs_modulus_gpa": 85.694, "mean_coordination": 5.258, "mean_bond_length_angstrom": 1.912, "formation_energy_ev_per_atom": -3.062, "bulk_modulus_gpa": 72.64, "shear_modulus_gpa": 32.874, "failures": [], "structure_from_the_learned_potential": {"cubic_cell_side_angstrom": 10.815, "positions_angstrom": {"Nb": [[3.592, 9.197, 2.366], [5.262, 3.547, 7.345], [8.71, 9.705, 4.324], [10.722, 5.626, 9.229], [6.293, 7.24, 0.938], [1.388, 8.274, 6.31], [7.674, 7.592, 8.854], [10.712, 2.496, 8.11], [6.932, 10.381, 1.028], [3.013, 6.974, 10.402], [10.026, 2.793, 3.743], [3.487, 4.321, 1.305]], "O": [[4.772, 5.363, 7.572], [5.343, 9.079, 1.476], [4.995, 10.405, 7.163], [6.16, 1.13, 2.297], [7.094, 3.305, 6.996], [0.886, 3.036, 6.533], [3.323, 0.482, 8.964], [10.6, 8.772, 7.244], [7.314, 9.924, 2.997], [3.115, 7.02, 6.157], [6.067, 7.421, 9.678], [7.448, 3.252, 0.457], [9.729, 4.304, 7.949], [8.71, 1.351, 4.096], [10.766, 4.549, 4.062], [7.586, 8.735, 0.356], [2.585, 9.354, 7.359], [2.879, 8.508, 0.616], [9.073, 7.95, 4.472], [2.291, 4.429, 5.168], [9.867, 3.116, 1.881], [0.566, 0.691, 7.934], [2.823, 0.942, 6.286], [9.197, 5.864, 2.495], [4.559, 6.478, 0.834], [6.653, 9.596, 5.26], [7.452, 3.954, 2.858], [10.806, 9.392, 0.756], [9.033, 3.319, 5.445], [2.013, 3.046, 1.262], [0.582, 1.147, 1.057], [7.152, 5.379, 5.218], [4.655, 5.62, 4.54], [1.8, 10.09, 2.543], [7.501, 5.907, 0.433], [3.592, 7.343, 8.698], [6.363, 1.405, 5.287], [8.556, 0.449, 0.966], [6.537, 6.886, 2.771], [9.06, 1.602, 7.554], [9.459, 6.974, 9.363], [7.394, 9.157, 7.762], [3.425, 0.609, 1.024], [9.409, 10.135, 9.341], [2.621, 5.365, 2.59], [9.708, 5.845, 5.79], [5.468, 7.811, 6.837], [1.249, 9.345, 4.987], [10.054, 4.653, 0.02], [0.946, 3.59, 9.412], [4.228, 3.019, 5.968], [10.11, 10.07, 3.162], [1.174, 6.664, 10.216], [4.654, 2.82, 0.558], [0.955, 5.907, 7.6], [4.348, 10.352, 3.739], [5.114, 4.288, 2.421], [4.845, 2.558, 8.81], [7.589, 6.175, 7.751], [0.774, 1.895, 3.987], [3.082, 4.993, 10.451], [8.942, 10.623, 5.983], [5.915, 0.345, 10.44], [0.377, 7.681, 2.748], [3.366, 7.771, 3.367], [10.076, 1.89, 9.991], [1.078, 6.633, 5.005], [3.168, 2.031, 3.551]], "Si": [[3.394, 10.744, 7.428], [6.09, 9.293, 6.748], [0.396, 9.217, 2.307], [4.253, 6.866, 7.273]], "Ti": [[6.25, 5.333, 3.671], [2.546, 2.413, 5.226], [2.944, 6.003, 4.34], [0.623, 4.946, 6.018], [6.27, 2.915, 1.696], [10.204, 6.492, 3.812], [8.103, 1.752, 5.869], [4.372, 1.273, 10.232], [9.925, 10.44, 7.655], [0.267, 2.951, 0.306], [2.174, 1.255, 2.146], [8.319, 4.897, 6.481], [10.073, 0.094, 0.056], [5.98, 0.2, 3.997], [8.573, 4.602, 1.274]]}}, "structure_relaxed_by_dft": {"cubic_cell_side_angstrom": 10.823, "positions_angstrom": {"Nb": [[3.598, 9.191, 2.378], [5.256, 3.557, 7.368], [8.702, 9.721, 4.327], [10.762, 5.627, 9.235], [6.314, 7.253, 0.944], [1.367, 8.258, 6.316], [7.699, 7.617, 8.857], [10.682, 2.496, 8.133], [6.924, 10.388, 1.028], [3.031, 6.992, 10.399], [10.028, 2.796, 3.758], [3.513, 4.34, 1.287]], "O": [[4.773, 5.37, 7.583], [5.351, 9.085, 1.47], [4.98, 10.393, 7.167], [6.156, 1.136, 2.295], [7.078, 3.333, 6.965], [0.916, 3.049, 6.582], [3.314, 0.486, 8.965], [10.572, 8.762, 7.233], [7.312, 9.954, 2.997], [3.124, 7.017, 6.15], [6.093, 7.452, 9.681], [7.458, 3.264, 0.449], [9.72, 4.296, 7.959], [8.7, 1.371, 4.105], [10.78, 4.552, 4.075], [7.608, 8.734, 0.376], [2.548, 9.356, 7.364], [2.896, 8.511, 0.626], [9.089, 7.968, 4.47], [2.289, 4.408, 5.145], [9.884, 3.132, 1.89], [0.53, 0.683, 7.891], [2.823, 0.917, 6.27], [9.2, 5.855, 2.523], [4.576, 6.47, 0.805], [6.654, 9.613, 5.254], [7.457, 3.942, 2.863], [10.815, 9.396, 0.768], [9.082, 3.32, 5.487], [2.018, 3.05, 1.243], [0.564, 1.15, 1.083], [7.226, 5.407, 5.188], [4.674, 5.573, 4.56], [1.811, 10.093, 2.548], [7.529, 5.926, 0.439], [3.606, 7.382, 8.695], [6.359, 1.411, 5.297], [8.554, 0.444, 0.958], [6.518, 6.904, 2.786], [9.029, 1.612, 7.584], [9.477, 6.954, 9.359], [7.402, 9.184, 7.758], [3.425, 0.605, 1.02], [9.408, 10.124, 9.358], [2.646, 5.357, 2.583], [9.736, 5.864, 5.814], [5.487, 7.809, 6.823], [1.223, 9.322, 4.985], [10.052, 4.645, 0.021], [0.933, 3.612, 9.418], [4.209, 3.012, 6.012], [10.118, 10.094, 3.177], [1.185, 6.663, 10.228], [4.649, 2.817, 0.573], [0.949, 5.92, 7.589], [4.347, 10.359, 3.729], [5.142, 4.323, 2.386], [4.877, 2.563, 8.846], [7.597, 6.192, 7.749], [0.759, 1.902, 4.04], [3.091, 5.01, 10.437], [8.944, 10.651, 5.977], [5.913, 0.344, 10.443], [0.38, 7.692, 2.76], [3.373, 7.752, 3.377], [10.124, 1.873, 9.99], [1.091, 6.613, 4.998], [3.157, 2.031, 3.551]], "Si": [[3.379, 10.738, 7.43], [6.094, 9.3, 6.745], [0.394, 9.234, 2.328], [4.264, 6.877, 7.277]], "Ti": [[6.266, 5.343, 3.68], [2.531, 2.408, 5.237], [2.962, 5.998, 4.345], [0.624, 4.915, 6.014], [6.28, 2.921, 1.696], [10.217, 6.503, 3.831], [8.098, 1.773, 5.89], [4.37, 1.275, 10.232], [9.91, 10.427, 7.653], [0.275, 2.958, 0.327], [2.178, 1.26, 2.132], [8.338, 4.923, 6.5], [10.076, 0.077, 0.058], [5.973, 0.22, 4.0], [8.585, 4.612, 1.276]]}}, "run_times": ["melt and quench on the learned potential PET-MAD-S 1.6 (with VASP's single points, to correct its pressure), 6 runs (98 to 102 atoms): 7,149 to 8,272 s each on 4 vCPUs (AMD EPYC).", "r²SCAN+rVV10 relaxation in VASP, 6 runs (98 to 102 atoms): 333 to 7,093 s each on 16 vCPUs (AMD EPYC, Intel Xeon).", "r²SCAN response to a field in VASP, 4 runs (99 to 102 atoms): 1,188 to 4,047 s each on 16 vCPUs (AMD EPYC, Intel Xeon).", "r²SCAN+rVV10 force constants in VASP, 4 runs (99 to 102 atoms): 608 to 1,056 s each on 16 vCPUs (AMD EPYC, Intel Xeon).", "r²SCAN+rVV10 elastic constants in VASP, 6 runs (98 to 102 atoms): 1,178 to 2,481 s each on 16 vCPUs (AMD EPYC).", "HSE06 levels in VASP, 4 runs (99 to 102 atoms): 295 to 364 s each on 16 vCPUs (AMD EPYC).", "r²SCAN optical spectrum in VASP, 4 runs (99 to 102 atoms): 792 to 1,002 s each on 16 vCPUs (AMD EPYC, Intel Xeon).", "r²SCAN response to a field in VASP (again, by damped steps, as the Born charges had missed their sum rule) (102 atoms): 2,618 s on 16 vCPUs (Intel Xeon)."]}